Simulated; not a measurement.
{"formula": "NiGaCr4Se8", "space_group": "F-43m", "property": "dielectric response", "method": {"name": "r²SCAN finite displacements for the vibrations and the Born charges, by forces and Berry phases, and PBEsol+U (U = 2.8 eV on Cr and 6.2 eV on Ni) perturbation theory for the electronic permittivity, at 0 K, in its magnetic order and averaged over that order's domains", "program": "dft", "known_error": "In our tests on magnetic insulators, nearly all with a U, PBEsol's electronic permittivity on its own structures was typically 17% above the measured one (17 crystals, whose mean errors ran from 5 to 40%), and in CrN, where it stood in as it does here, both permittivities were about 35% above those of one measured film."}, "notes": ["The remaining notes are on the crystal's structure and ground state.", "r²SCAN's large moments can open a gap in a chalcogenide or pnictide of Fe, Co or Ni that is really a metal, as FeSe is, though a real gap may also be over twice as wide.", "r²SCAN can choose the wrong magnetic order, or give one to a crystal that really has none."], "caution": "The crystal's structure or ground state is in some doubt; see the notes after the results.", "structure": {"cell": {"a": 10.452}, "sites": [["Ni", "4a", 0, 0, 0], ["Ga", "4c", 0.25, 0.25, 0.25], ["Cr", "16e", 0.6301, 0.6301, 0.6301], ["Se", "16e", 0.3843, 0.3843, 0.3843], ["Se", "16e", 0.8699, 0.8699, 0.8699]], "relaxed_in": "r²SCAN", "starting_structure": "a guess, made by putting other elements into another crystal's structure, and relaxing or resizing it with learned potentials"}, "values": {"static_permittivity": null, "electronic_permittivity": null, "ionic_permittivity": null, "refractive_index": null, "principal_refractive_indices": null, "birefringence": null, "reflectance_below_the_gap": null, "electronic_polarisability_Å3_per_formula_unit": null, "static_permittivity_tensor": null, "electronic_permittivity_tensor": null, "born_charges_e": null, "infrared_active_frequencies_cm-1": null, "permittivity_that_each_adds": null, "other_optical_frequencies_cm-1": null, "highest_polar_longitudinal_frequency_cm-1": null}, "ground_state": {"method": "r²SCAN", "program": "dft", "energy_above_hull_meV_per_atom": 1, "magnetic_order": "antiferromagnetic"}, "notes_on_the_results": {"notes": ["Perturbation theory here doesn't take r²SCAN with spin, so the electronic permittivity is PBEsol+U's, on the same structure. HSE06 gave no electronic permittivity. One of its runs stopped before its end. So PBEsol stood in for HSE06, with a U of 2.8 eV on Cr and 6.2 eV on Ni. In our tests PBEsol+U's value was 8 to 34% above HSE06's in seven magnets, and 81% in one with a narrow gap, so it doesn't compare well with another crystal's in HSE06.", "The numbers that follow are only as calculated, and are too unsure to count as results. The response to a field didn't converge with the k-points of our usual mesh, and a run on a finer one gave no result. The DFT code puts the error of ε∞ at 1.9.", "Electronic permittivity ε∞, with the ions held: 13.98. Well below the gap and above the vibrations, the mean gives a refractive index of 3.739.", "Born charges in e, as means over directions: Ni −0.08, Ga +3.04, Cr +1.78 (principal values +1.22, +1.22 and +2.91), Se1 −1.88 (principal values −2.53, −1.56 and −1.56), Se2 −0.64 (principal values −0.99, −0.99 and +0.05).", "Static permittivity, with the ions free and the cell held: 15.7. Of the 1.74 that the ions add to the mean permittivity, 1.20 comes from the vibration at 265 cm⁻¹ (kinetic energy 71% Cr and 25% Se) and 0.37 from that at 233 cm⁻¹ (54% Se and 41% Ga). The polar vibrations' mean frequency, weighted by what each adds and taken over inverse squares, is 252 cm⁻¹. That leaves out those under 179 cm⁻¹, which together add only 0.04.", "Optical vibrations at Γ, without the longitudinal shift, in cm⁻¹: 96* (×3), 100 (×3), 113* (×3), 144 (×3), 147 (×2), 154 (×2), 179* (×3), 200, 210* (×3), 226, 233* (×3), 233 (×2), 243 (×3), 265* (×3), 280, 292* (×3). Those marked * are infrared-active. The lowest optical vibration's kinetic energy is 55% Se, 20% Ga and 19% Cr, and the highest one's 69% Cr and 30% Se. With the field that a long polar wave brings, the highest frequency in any direction is 293 cm⁻¹.", "A comparison in PBEsol, with a U of 2.8 eV on Cr and 6.2 eV on Ni, on the crystal relaxed again, gave no result. This cell's response would need more memory than we allow. That relaxation, and any run in PBEsol with phonons or Berry phases, count in this record's times, but not in its values.", "The remaining notes are on the crystal's structure and ground state.", "In its magnetic order, a distortion strains the crystal by up to 1.8% and shifts atoms by up to 0.07 Å, which is averaged out in the structure that is given."]}, "run_times": {"this_property": ["r²SCAN finite-difference Γ-point phonons with their ground state (28 atoms, 64 k-points, spin-polarised): 44 min on 16 vCPUs (Intel Xeon).", "r²SCAN single point with Berry-phase polarisation, 17 runs (28 atoms, 100 k-points, spin-polarised): 41 s to 4.9 min each on 16 vCPUs, summing to 48 min.", "HSE06 single point (28 atoms, 3×3×3 k-mesh, spin-polarised): 80 s on 16 vCPUs (AMD EPYC).", "HSE06 DFPT permittivity and Born charges with their ground state, unfinished (28 atoms, 3×3×3 k-mesh, spin-polarised): 10 h on 32 vCPUs (Intel Xeon).", "PBEsol+U single point, 8 runs (28 atoms, spin-polarised): from 29 s to 83 s (both of those: 3×3×3 k-mesh) on 4 vCPUs, summing to 7.6 min.", "PBEsol+U search for the lowest filling of the orbitals (28 atoms, 4 k-points, spin-polarised, light settings): 77 s on 16 vCPUs (AMD EPYC).", "PBEsol+U single point with band energies, 4 runs (28 atoms, 64 k-points, spin-polarised): from 39 s to 80 s (both of those: bands at 13 k-points) on 16 vCPUs, summing to 4.1 min.", "PBEsol+U DFPT permittivity and Born charges with their ground state (28 atoms, 64 k-points, 240-point k-mesh for the field's response in a reduced basis, spin-polarised): 62 min on 32 vCPUs (Intel Xeon).", "PBEsol+U DFPT permittivity and Born charges with their ground state, out of memory, 2 runs (28 atoms, 256 k-points, spin-polarised): 49 to 58 s each on 32 vCPUs (Intel Xeon).", "PBEsol+U relaxation (28 atoms, 36 k-points, spin-polarised, 5 steps): 21 s on 16 vCPUs (AMD EPYC).", "PBEsol+U DFPT Γ-point phonons, permittivity and Born charges with their ground state (28 atoms, 64 k-points, 240-point k-mesh for the field's response in a reduced basis, spin-polarised): 4.7 h on 32 vCPUs (Intel Xeon).", "Together these used 531 vCPU-hours."]}}